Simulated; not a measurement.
{"property": "hyperfine couplings of a paramagnetic defect, as ESR and ENDOR would see them", "host": "wurtzite AlN", "formula": "AlN", "defect": "O on a site of N next to Si on a site of Al", "symbol": "O_N–Si_Al", "charge": 1, "spin_S": "1/2", "method": "Every coupling is calculated by DFT, and not measured, in the plane-wave PAW program VASP 6.6.1 (a patched build), with the tensors as in Szász, Hornos, Marsman and Gali (Phys. Rev. B 88, 075202). Each is under its method's name: the screened hybrid HSE06; DD-PBE0, an unscreened hybrid with a share of 1/ε∞ = 0.236 of exact exchange (with ε∞ from r²SCAN in our DFT code); the meta-GGA r²SCAN; or the GGA PBEsol. With less exact exchange a trapped carrier tends to spread further. The cell has 160 sites, on r²SCAN's lattice from our DFT code, with the Γ point alone, a cutoff of 400 eV and the PAW files Al_GW, N, O and Si_GW. The starting structure and the spin came from an earlier search over sites, shapes and spins, in r²SCAN and HSE06 in our DFT code. HSE06 relaxed it at that spin, aiming at forces under 0.05 eV/Å. Each method was then made self-consistent at that one structure and spin, from HSE06's orbitals. To show the one k-point's error, which is probably smaller in the hybrids, PBEsol was also run on a 2×2×2 Monkhorst–Pack mesh. The contact term includes VASP's perturbative term for the core's polarisation at N and O, which VASP finds with a GGA's potential in every method. It leaves out the frozen core's polarisation at Al and Si. The calculation is scalar-relativistic, with no spin–orbit coupling, and so has no g shift and no orbital term. It has no vibrations either. Nuclear spins, moments and abundances are from EasySpin's table, after Stone (IAEA INDC(NDS)-0658 and 0650).", "lab_check": "For nuclei other than transition-metal guests' own, the method passed its check against 73 measured couplings of 45 centres: HSE06's median error in a coupling's size was 7%, with 65 within 30%. DD-PBE0's was 7%, r²SCAN's 10% and PBEsol's 19%. HSE06's median error in 16 measured quadrupole couplings' sizes was 8%, and 58 of 71 centres had the point group of their source's model. Signs weren't checked, and many of the measured values were read from abstracts or from others' tables. Another 8 measured centres have no finished calculation.", "known_error": "In tests in HSE06 on a few centres, the largest coupling of the atom with the most spin changed by up to 7% in a cell twice as large (5 centres, in SiC, AlN, Si₃N₄ and HfO₂), by up to 3% with a higher cutoff and finer grids (9 centres), and by under 1% when relaxed further (10). In the first two of those tests, weaker couplings changed by up to 11% and 6%. All of those were at the Γ point. For five more centres in smaller cells of InGaZnO₄, In₂O₃ and ZnO, three of them at a mean-value point, the higher cutoff and finer grids changed none by over 4%. In narrower gaps the spin reaches further, and the errors are larger: for Se⁺ in Si, in PBEsol, 512 sites on a mesh changed the nearest Si's coupling by about 20%, and a weaker one by over a factor of two. Each PAW file was tested on a few small radicals or free ions, against all-electron X2C in PySCF in the same functional, with the coupling's operator by our own code. Each isotope below has VASP's error in a for the worst test with s-like spin, and for the worst with pure p or d spin, whose a comes from polarisation alone, where there was such a test. Those errors are percentages of the all-electron HSE06 value, and a positive one lies on the side away from zero. With p or d spin, much of r²SCAN's and PBEsol's difference from HSE06 in a is this error in the core's treatment, so b and the atoms' spins compare the functionals more fairly. The field gradients weren't tested in that way. Quadrupole couplings of B, Zn, Ga, Ge and In may be somewhat off. Searching 61 defects again, with three times the random moves, found a lower state at 7 of their 183 stable charges (4%).", "definitions": "Couplings are for H = S·A·I, with the state's whole spin S, and include the sign of the isotope's magnetic moment. The isotropic part a is the contact term. The axial part b is half of the dipolar principal value of largest size, so an axial tensor has a + 2b along its axis and a − b across it. At g = 2, 28.0 MHz splits a line by 1 mT. Vzz is the electric field gradient's principal value of largest size, and η is |Vxx − Vyy|/|Vzz|. In the methods other than HSE06, b and Vzz are from the principal values whose axes lie nearest to HSE06's. An atom's spin is the net spin, in electrons, of all the space that is nearer to it than to any other atom, so a vacancy's is shared among its neighbours. The parts by angular momentum are those within its PAW sphere, which misses much of a diffuse orbital and can take in some of a neighbour's. Places are in Å from the defect's middle. They and the axes are in the Cartesian frame of the primitive cell below. A small v is a vacancy.", "notes": ["In the search this charge was never the lowest, at any Fermi level in the gap, so it would be seen only out of equilibrium, as after light or irradiation.", "The quadrupole coupling of Al may be somewhat too small, through its PAW file."], "structure_in_HSE06": {"in_words": "One O lies 0.52 Å from a 4-fold site of N, with 3 Al at 1.82 Å. One Si lies on a 4-fold site of Al, with 3 N at 1.78 Å. Those two atoms are 2.60 Å apart.", "atoms_as_element_x_y_z_spin": ["O 1.05 -0.62 -0.45 0.16", "Si -1.05 0.62 0.45 0.50", "N -2.44 -0.30 -0.19 0.06", "N -0.97 2.27 -0.19 0.06", "N -0.99 0.57 2.23 0.08", "Al 0.71 -2.23 0.32 0.01", "Al 2.27 0.50 0.32 0.01", "Al 0.71 -0.42 -2.23 0.00"]}, "spin_on_all_atoms_by_element": {"HSE06": {"Al": 0.09, "N": 0.25, "O": 0.16, "Si": 0.5}, "DD-PBE0": {"Al": 0.09, "N": 0.25, "O": 0.16, "Si": 0.5}, "r²SCAN": {"Al": 0.08, "N": 0.25, "O": 0.16, "Si": 0.51}, "PBEsol": {"Al": 0.12, "N": 0.27, "O": 0.16, "Si": 0.46}, "PBEsol on the mesh": {"Al": 0.1, "N": 0.27, "O": 0.16, "Si": 0.47}}, "isotopes": {"²⁹Si": {"I": "1/2", "γ/2π_MHz/T": -8.465, "natural_abundance_percent": 4.6832, "tests_on_radicals": {"with s-like spin": {"all_electron_a_in_HSE06_MHz": -416, "VASP's_error_percent": {"HSE06": 1, "r²SCAN": -5, "PBEsol": 2}}, "with pure p spin": {"all_electron_a_in_HSE06_MHz": -145, "VASP's_error_percent": {"HSE06": 3, "r²SCAN": -15, "PBEsol": 8}}, "VASP's_error_in_b_in_HSE06_percent": -1}}, "¹⁷O": {"I": "5/2", "γ/2π_MHz/T": -5.774, "Q_barn": -0.0256, "natural_abundance_percent": 0.038, "tests_on_radicals": {"with s-like spin": {"all_electron_a_in_HSE06_MHz": -275, "VASP's_error_percent": {"HSE06": 3, "r²SCAN": 15, "PBEsol": 6}}, "with pure p spin": {"all_electron_a_in_HSE06_MHz": -58.8, "VASP's_error_percent": {"HSE06": 5, "r²SCAN": 69, "PBEsol": 19}}, "VASP's_error_in_b_in_HSE06_percent": 2}}, "¹⁴N": {"I": "1", "γ/2π_MHz/T": 3.078, "Q_barn": 0.02044, "natural_abundance_percent": 99.632, "tests_on_radicals": {"with s-like spin": {"all_electron_a_in_HSE06_MHz": 127, "VASP's_error_percent": {"HSE06": 2, "r²SCAN": 13, "PBEsol": 5}}, "with pure p spin": {"all_electron_a_in_HSE06_MHz": 26.2, "VASP's_error_percent": {"HSE06": 6, "r²SCAN": 67, "PBEsol": 22}}, "VASP's_error_in_b_in_HSE06_percent": 3}}, "²⁷Al": {"I": "5/2", "γ/2π_MHz/T": 11.103, "Q_barn": 0.1466, "natural_abundance_percent": 100.0, "tests_on_radicals": {"with s-like spin": {"all_electron_a_in_HSE06_MHz": 640, "VASP's_error_percent": {"HSE06": -1, "r²SCAN": -5, "PBEsol": 0}}, "with pure p spin": {"all_electron_a_in_HSE06_MHz": -118, "VASP's_error_percent": {"HSE06": 4, "r²SCAN": 11, "PBEsol": -4}}, "VASP's_error_in_b_in_HSE06_percent": 0}}}, "about_the_shells": "No symmetry was imposed on the runs. The approximate point group has those of the crystal's operations that keep the nearby atoms within 0.07 Å (0.2 Å in a flexible network, if its bonds match), and the main spins and their couplings within 15%, in HSE06 or on a mesh if one was run. Spins and tensors are averaged over it, since the supercell and its k-point often have less symmetry than the defect. Where they split like nuclei by more than that, the group found is too low. A shell is the nuclei of one element that lie about as far from the defect's middle and whose principal values match within about 5% of the largest, by symmetry or by chance. Its values are their mean, and its place, neighbours and axis are those of one of them. Only the defect's own atoms, those with the most spin and the most strongly coupled are given, and none that lies nearly as close to the defect's image in the next cell. The values are for one frozen structure, whose spin can be gathered on fewer atoms than ESR finds. A real centre that hops or tunnels between like distortions shows their average, and one on another of the host's sites may differ.", "approximate_point_group": "Cs", "shells": [{"nucleus": "²⁹Si", "count": 1, "role": "the defect's own and the one with the most spin in HSE06", "place_Å": "-1.05 0.62 0.45", "neighbours": "3 N at 1.78 Å", "spin_on_each_atom": {"HSE06": 0.504, "DD-PBE0": 0.502, "r²SCAN": 0.508, "PBEsol": 0.458, "PBEsol on the mesh": 0.467}, "spin_in_its_sphere_in_HSE06": {"s": 0.096, "p": 0.174, "d": 0.008}, "isotropic_a_MHz": {"HSE06": -885, "DD-PBE0": -882, "r²SCAN": -927, "PBEsol": -805, "PBEsol on the mesh": -810}, "axial_b_MHz": {"HSE06": -60.6, "DD-PBE0": -60.4, "r²SCAN": -60.1, "PBEsol": -53.7, "PBEsol on the mesh": -55.6}, "principal_values_in_HSE06_MHz": [-1006, -825, -824], "axis_of_b_in_HSE06": "0.83 -0.48 -0.30"}, {"nucleus": "¹⁷O", "count": 1, "role": "the defect's own", "place_Å": "1.05 -0.62 -0.45", "from_the_nearest_atom_with_the_most_spin_Å": 2.6, "neighbours": "3 Al at 1.82 Å", "spin_on_each_atom": {"HSE06": 0.156, "DD-PBE0": 0.157, "r²SCAN": 0.156, "PBEsol": 0.157, "PBEsol on the mesh": 0.159}, "spin_in_its_sphere_in_HSE06": {"s": 0.017, "p": 0.092}, "isotropic_a_MHz": {"HSE06": -154, "DD-PBE0": -154, "r²SCAN": -159, "PBEsol": -149, "PBEsol on the mesh": -142}, "core's_part_of_a_in_HSE06_MHz": 13.9, "axial_b_MHz": {"HSE06": -19.6, "DD-PBE0": -19.6, "r²SCAN": -19.9, "PBEsol": -18.9, "PBEsol on the mesh": -19.7}, "principal_values_in_HSE06_MHz": [-194, -135, -135], "axis_of_b_in_HSE06": "0.79 -0.46 -0.40", "quadrupole_coupling_eQVzz/h_MHz": {"HSE06": 3.11, "DD-PBE0": 3.09, "r²SCAN": 2.99, "PBEsol": 2.62, "PBEsol on the mesh": 2.71}, "η_in_HSE06": 0.05}, {"nucleus": "¹⁴N", "count": 1, "place_Å": "-0.99 0.57 2.23", "from_the_nearest_atom_with_the_most_spin_Å": 1.78, "neighbours": "1 Si at 1.78 Å and 3 Al at 1.91 to 1.95 Å", "spin_on_each_atom": {"HSE06": 0.079, "DD-PBE0": 0.079, "r²SCAN": 0.079, "PBEsol": 0.078, "PBEsol on the mesh": 0.079}, "spin_in_its_sphere_in_HSE06": {"s": 0.01, "p": 0.043}, "isotropic_a_MHz": {"HSE06": 28.9, "DD-PBE0": 28.9, "r²SCAN": 31.9, "PBEsol": 28.2, "PBEsol on the mesh": 26.3}, "core's_part_of_a_in_HSE06_MHz": -2.99, "axial_b_MHz": {"HSE06": 3.68, "DD-PBE0": 3.69, "r²SCAN": 3.72, "PBEsol": 3.42, "PBEsol on the mesh": 3.5}, "principal_values_in_HSE06_MHz": [36.3, 25.5, 25.0], "axis_of_b_in_HSE06": "-0.53 0.31 0.79", "quadrupole_coupling_eQVzz/h_MHz": {"HSE06": 0.95, "DD-PBE0": 0.96, "r²SCAN": 0.94, "PBEsol": 0.92, "PBEsol on the mesh": 0.89}, "η_in_HSE06": 0.19}, {"nucleus": "²⁷Al", "count": 2, "place_Å": "-2.52 3.25 0.37", "from_the_nearest_atom_with_the_most_spin_Å": 3.02, "neighbours": "4 N at 1.87 to 1.92 Å", "spin_on_each_atom": {"HSE06": 0.013, "DD-PBE0": 0.013, "r²SCAN": 0.013, "PBEsol": 0.014, "PBEsol on the mesh": 0.014}, "spin_in_its_sphere_in_HSE06": {"s": 0.003, "p": 0.004, "d": 0.002}, "isotropic_a_MHz": {"HSE06": 30.2, "DD-PBE0": 30.5, "r²SCAN": 31.8, "PBEsol": 35.0, "PBEsol on the mesh": 31.1}, "axial_b_MHz": {"HSE06": 1.75, "DD-PBE0": 1.76, "r²SCAN": 1.77, "PBEsol": 1.7, "PBEsol on the mesh": 1.72}, "principal_values_in_HSE06_MHz": [33.7, 28.5, 28.4], "axis_of_b_in_HSE06": "0.87 -0.20 -0.45", "quadrupole_coupling_eQVzz/h_MHz": {"HSE06": 4.2, "DD-PBE0": 4.2, "r²SCAN": 4.07, "PBEsol": 4.17, "PBEsol on the mesh": 4.09}, "η_in_HSE06": 0.71}, {"nucleus": "¹⁴N", "count": 2, "place_Å": "-2.44 -0.30 -0.19", "from_the_nearest_atom_with_the_most_spin_Å": 1.78, "neighbours": "1 Si at 1.78 Å and 3 Al at 1.92 to 1.95 Å", "spin_on_each_atom": {"HSE06": 0.06, "DD-PBE0": 0.06, "r²SCAN": 0.06, "PBEsol": 0.059, "PBEsol on the mesh": 0.06}, "spin_in_its_sphere_in_HSE06": {"s": 0.007, "p": 0.033}, "isotropic_a_MHz": {"HSE06": 22.8, "DD-PBE0": 22.7, "r²SCAN": 25.2, "PBEsol": 22.3, "PBEsol on the mesh": 19.9}, "core's_part_of_a_in_HSE06_MHz": -2.24, "axial_b_MHz": {"HSE06": 2.86, "DD-PBE0": 2.86, "r²SCAN": 2.87, "PBEsol": 2.65, "PBEsol on the mesh": 2.79}, "principal_values_in_HSE06_MHz": [28.5, 20.1, 19.8], "axis_of_b_in_HSE06": "1.00 -0.08 0.04", "quadrupole_coupling_eQVzz/h_MHz": {"HSE06": 1.03, "DD-PBE0": 1.03, "r²SCAN": 1.03, "PBEsol": 0.98, "PBEsol on the mesh": 0.97}, "η_in_HSE06": 0.17}, {"nucleus": "²⁷Al", "count": 2, "place_Å": "-0.94 2.37 2.87", "from_the_nearest_atom_with_the_most_spin_Å": 2.99, "neighbours": "4 N at 1.88 to 1.91 Å", "spin_on_each_atom": {"HSE06": 0.008, "DD-PBE0": 0.008, "r²SCAN": 0.008, "PBEsol": 0.009, "PBEsol on the mesh": 0.009}, "spin_in_its_sphere_in_HSE06": {"s": 0.001, "p": 0.002, "d": 0.001}, "isotropic_a_MHz": {"HSE06": 5.59, "DD-PBE0": 5.69, "r²SCAN": 6.44, "PBEsol": 7.41, "PBEsol on the mesh": 5.96}, "axial_b_MHz": {"HSE06": 1.13, "DD-PBE0": 1.14, "r²SCAN": 1.16, "PBEsol": 1.21, "PBEsol on the mesh": 1.25}, "principal_values_in_HSE06_MHz": [7.85, 4.79, 4.12], "axis_of_b_in_HSE06": "0.36 0.93 -0.01", "quadrupole_coupling_eQVzz/h_MHz": {"HSE06": 3.75, "DD-PBE0": 3.76, "r²SCAN": 3.62, "PBEsol": 3.68, "PBEsol on the mesh": 3.61}, "η_in_HSE06": 0.35}, {"nucleus": "²⁷Al", "count": 2, "caution": "Some of these results are doubtful; see the notes after them.", "place_Å": "5.33 0.52 0.35", "from_the_nearest_atom_with_the_most_spin_Å": 6.38, "neighbours": "4 N at 1.87 to 1.90 Å", "spin_on_each_atom": {"HSE06": 0.001, "DD-PBE0": 0.001, "r²SCAN": 0.002, "PBEsol": 0.002, "PBEsol on the mesh": 0.001}, "isotropic_a_MHz": {"HSE06": 5.72, "DD-PBE0": 5.79, "r²SCAN": 6.44, "PBEsol": 8.75, "PBEsol on the mesh": 3.41}, "axial_b_MHz": {"HSE06": -0.13, "DD-PBE0": -0.13, "r²SCAN": -0.14, "PBEsol": -0.14, "PBEsol on the mesh": -0.16}, "principal_values_in_HSE06_MHz": [5.95, 5.75, 5.45], "axis_of_b_in_HSE06": "0.03 -0.56 0.83", "quadrupole_coupling_eQVzz/h_MHz": {"HSE06": 2.09, "DD-PBE0": 2.09, "r²SCAN": 2.06, "PBEsol": 2.04, "PBEsol on the mesh": 2.01}, "η_in_HSE06": 0.41, "notes_on_the_results": {"caution": ["Between the one k-point and the mesh, PBEsol differs by over a third in this shell's largest hyperfine coupling, so every method is rough there."]}}, {"nucleus": "²⁷Al", "count": 2, "place_Å": "0.71 -2.23 0.32", "from_the_nearest_atom_with_the_most_spin_Å": 3.35, "neighbours": "1 O at 1.82 Å and 3 N at 1.86 to 1.89 Å", "spin_on_each_atom": {"HSE06": 0.009, "DD-PBE0": 0.009, "r²SCAN": 0.007, "PBEsol": 0.011, "PBEsol on the mesh": 0.011}, "isotropic_a_MHz": {"HSE06": -4.34, "DD-PBE0": -4.36, "r²SCAN": -4.02, "PBEsol": -2.25, "PBEsol on the mesh": -3.62}, "axial_b_MHz": {"HSE06": 0.88, "DD-PBE0": 0.88, "r²SCAN": 0.77, "PBEsol": 0.97, "PBEsol on the mesh": 1.03}, "principal_values_in_HSE06_MHz": [-5.48, -4.96, -2.59], "axis_of_b_in_HSE06": "-0.29 0.95 -0.15", "quadrupole_coupling_eQVzz/h_MHz": {"HSE06": 6.41, "DD-PBE0": 6.42, "r²SCAN": 6.18, "PBEsol": 6.16, "PBEsol on the mesh": 6.11}, "η_in_HSE06": 0.8}], "agreement_between_methods": {"about": "Each is against HSE06. The overlap is 1 − Σ|s − s′|/Σ(|s| + |s′|) over all atoms, and is 1 where their spins are the same. The counts and the mean are over the shells above that have a principal value of 5 MHz or more in HSE06, and the mean is of the changes' sizes, in the principal value whose axis lies nearest to that of HSE06's largest. DD-PBE0 has nearly HSE06's share of exact exchange in this host, so their agreement is little test.", "DD-PBE0": {"overlap_of_the_atoms'_spins": 1.0, "shells_with_the_same_sign_of_a": "8 of 8", "same_strongest_shell": true, "mean_change_in_the_largest_principal_value_percent": 1}, "r²SCAN": {"overlap_of_the_atoms'_spins": 0.99, "shells_with_the_same_sign_of_a": "8 of 8", "same_strongest_shell": true, "mean_change_in_the_largest_principal_value_percent": 8}, "PBEsol": {"overlap_of_the_atoms'_spins": 0.95, "shells_with_the_same_sign_of_a": "8 of 8", "same_strongest_shell": true, "mean_change_in_the_largest_principal_value_percent": 18}}, "host_crystal": {"space_group": "P6_3mc", "primitive_cell_Å": ["3.1071 0.0000 0.0000", "-1.5536 2.6908 0.0000", "0.0000 0.0000 4.9789"], "supercell_matrix": [[-4, 0, 0], [1, -2, 2], [2, 5, 0]], "nearest_image_Å": 12.4}, "run_times": ["a rough start in PBEsol or PBEsol+U, an HSE06 relaxation, and the couplings in HSE06 and then in the three other methods, and in PBEsol on a mesh, in VASP (160 atoms): 1,622 s on 16 vCPUs (Intel Xeon)."]}